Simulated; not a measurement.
{"step": "HCHO* → HCO* + H*", "face": "Mo(321)", "about": "Part of a network of reactions for the thermal atomic layer deposition of Mo on itself. The slab was cut from the crystal at rev-vdW-DF2's lattice (a = 3.149 Å), and is 8.2 Å thick, with its lowest 45% of atoms held. It has narrow (110) terraces, between close-packed steps. In rev-vdW-DF2's tests of this slab with Cl, CO and an adatom, a finer k-mesh than the energies' moved an energy of adsorption by up to 0.02 eV (0.9%), a wider cell (where the site was the same) by 0.010 eV (0.5%), and more held layers by 0.007 eV (0.4%), where the percentages are of those energies' mean size.", "method": "Plane-wave PAW DFT in our DFT code. rev-vdW-DF2 made the structures and vibrations, from starts that learned potentials proposed, and r²SCAN+rVV10, optB88-vdW and RPBE are single points on those structures. optB88-vdW is close kin to rev-vdW-DF2, so their agreement shows little, and RPBE has no dispersion, so it binds large fragments too weakly. A star marks what is adsorbed. Each fragment is alone in its cell on a clean face, where a film that grows is crowded and rough. Energies are electronic, with no zero-point energy unless they say so. The slab is Mo66, with its lowest 30 atoms held, in a cell of 1.11 nm² by 22.5 Å, with a dipole correction. Its k-mesh is 2×2 shifted for structures and 3×3 for energies, which are extrapolated from a Gaussian smearing of 0.2 eV. Each energy had a search for lower electronic states. rev-vdW-DF2's also tested for a magnet, and the other methods have spin only where it found one. Wavenumbers are with the slab held still, so by the reduced mass the stretch of a bond to one of its atoms is too low, by up to about half where that atom is much the lighter. Reactants and products are each at their lowest found, and apart, from runs that aren't among those timed here. Free molecules and solids were relaxed in rev-vdW-DF2 too, in cells and meshes of their own, and each method has one cutoff for them and the slab. Atoms count as bonded within 1.22 times the sum of their covalent radii plus 0.1 Å, and hollows of different stacking aren't told apart.", "search": "The learned potential PET-MAD began 18 scans and 40 guesses with the bonds half made, and refined the lowest, which it also tried at 24 other places. Another learned potential climbed from 32 copies of the lowest tops. DFT tried 3 of the lowest paths, and a lower one may exist. Moves between sites and conformers are taken to be faster than the step. One calculator jumped between all these structures, which is the likely cause of any warning on its trajectory's energy.", "known_errors": ["Against 15 barriers of small molecules on Ru, Rh, Ir and NiAl, derived from measurements (three are those of functionals that match molecular beams, one of them RPBE), the mean absolute error was 0.41 eV (46% of the mean size) in rev-vdW-DF2, 0.50 (55%) in r²SCAN+rVV10, 0.35 (39%) in optB88-vdW and 0.16 (18%) in RPBE. On average rev-vdW-DF2 put the 7 from the gas 0.56 eV (77%) too low, the 5 splittings on the surface 0.29 eV (31%) too low and the 3 recombinations 0.28 eV (22%) too high. In rev-vdW-DF2, 29 differences between them of over 0.2 eV (0.87 on average) were 58% off, and 86% had the right sign. So rev-vdW-DF2 missed our pass mark (0.2 eV and 25%, with differences under 50% off and 85% right in sign). RPBE met it. Trends between faces are barely tested. No measured case had a halogen, a precursor or a large ligand, or was on Mo or a silicide.", "A random 162 steps were searched again on PET-MAD alone, about three times as hard and from another seed. In rev-vdW-DF2 its top was over 0.1 eV lower (about 14% of a typical barrier) in 24, and that much higher in 11. Only 10 of the lower ones were converged saddles that lead to the products, and those were at most 0.5 eV lower.", "As a test of the program alone, VASP made r²SCAN+rVV10 single points on the same structures for 1099 steps of smaller fragments without spin. Its barriers differed from our DFT code's by a mean 0.004 eV (0.6% of their mean size), and by at most 0.03."], "outcome": "The top is a saddle that was converged on DFT's forces, with a negative curvature along its mode. DFT relaxations from its two sides gave the structures before and after it. Those could stop at 0.05 eV/Å, so either may be a shelf and no true minimum.", "top_above_the_reactants_eV": {"rev-vdW-DF2": 0.49, "r²SCAN+rVV10": 0.53, "optB88-vdW": 0.52, "RPBE": 0.51, "range": "0.04 eV, 8% of their mean size (0.04 eV without RPBE)"}, "top_above_the_free_molecule_eV": {"rev-vdW-DF2": -2.03, "r²SCAN+rVV10": -2.31, "optB88-vdW": -1.94, "RPBE": -1.25, "range": "1.06 eV, 56% of their mean size (0.37 eV without RPBE)", "signs": "agree"}, "reaction_energy_eV": {"rev-vdW-DF2": -0.39, "r²SCAN+rVV10": -0.45, "optB88-vdW": -0.4, "RPBE": -0.41, "range": "0.06 eV, 15% of their mean size (0.06 eV without RPBE)", "signs": "agree"}, "rates": {"about": "By transition-state theory, at kT/h over the highest in free energy of the top and the two sides, with no tunnelling, diffusion or count of equivalent paths. Where two fragments meet, a constant is per site, and is to be multiplied by both coverages. The adsorbate's atoms vibrate harmonically on a rigid slab, with imaginary modes and those under 50 cm⁻¹ raised to that, which understates the entropy of what is loosely bound.", "°C": [200, 300, 400], "forward": {"rev-vdW-DF2_zero_point_change_to_the_top_eV": -0.13, "rev-vdW-DF2_prefactor_over_the_top_at_300_°C_per_s": "9.6e+12", "log10_rate_constant_per_s": {"rev-vdW-DF2": [9.1, 9.8, 10.4], "r²SCAN+rVV10": [8.7, 9.5, 10.1], "optB88-vdW": [8.8, 9.6, 10.1], "RPBE": [8.9, 9.7, 10.2], "range": [0.4, 0.3, 0.3], "range_without_RPBE": [0.4, 0.3, 0.3]}}, "backward": {"rev-vdW-DF2_zero_point_change_to_the_top_eV": -0.02, "rev-vdW-DF2_prefactor_over_the_top_at_300_°C_per_s": "8.2e+12", "log10_rate_constant_per_s": {"rev-vdW-DF2": [3.6, 5.3, 6.4], "r²SCAN+rVV10": [2.6, 4.4, 5.7], "optB88-vdW": [3.2, 5.0, 6.2], "RPBE": [3.2, 5.0, 6.2], "range": [1.0, 0.9, 0.7], "range_without_RPBE": [1.0, 0.9, 0.7]}}, "from_the_gas": {"about": "Of an ideal gas that is trapped at every collision, and then either leaves or takes this step, on 15 sites a nm².", "collisions_per_site_and_s_at_10_Pa": [15000.0, 13000.0, 12000.0], "log10_chance_per_collision": {"rev-vdW-DF2": [0.0, 0.0, 0.0], "r²SCAN+rVV10": [0.0, 0.0, 0.0], "optB88-vdW": [0.0, 0.0, 0.0], "RPBE": [0.0, 0.0, 0.0], "range": [0.0, 0.0, 0.0], "range_without_RPBE": [0.0, 0.0, 0.0]}}}, "in_rev-vdW-DF2": {"apart": {"HCHO*": "C to 3 Mo; H to 1 Mo; O to 2 Mo", "HCO*": "C to 3 Mo; O to 2 Mo", "H*": "H to 2 Mo"}, "along_the_path": {"before": {"eV_against_the_top_on_the_structures_mesh": -0.51, "parting_C1–H2_Å": 1.14, "bonded": "C to 3 Mo; H to 1 Mo; O to 2 Mo"}, "top": {"eV_against_the_top_on_the_structures_mesh": 0.0, "parting_C1–H2_Å": 1.65, "bonded": "C to 3 Mo; H to 1 Mo; O to 2 Mo"}, "after": {"eV_against_the_top_on_the_structures_mesh": -0.79, "parting_C1–H2_Å": 3.19, "bonded": "C to 3 Mo; H to 3 Mo; O to 2 Mo"}}, "at_the_top": {"bonds_to_the_slab_Å": {"C1–Mo(s)": [2.15, 2.4, 2.59], "H2–Mo(s)": [1.8], "O4–Mo(s)": [2.13, 2.16]}, "own_bonds_Å": {"C1–H3": 1.1, "C1–O4": 1.4}, "bader_charge_e": -1.16, "bader_charges_e": {"C1": 0.02, "H2": -0.17, "H3": 0.06, "O4": -1.07}, "work_function_eV": {"clean": 4.45, "with_it": 4.45}, "d_band_centre_of_the_bonded_atoms_when_clean_eV": -0.18, "largest_move_of_a_slab_atom_Å": 0.11, "wavenumbers_cm-1": "962i 176 230 313 399 496 586 802 918 1188 1630 2959", "structure_Å": "C1 0.00 0.00 1.14; H2 -1.57 0.47 1.00; H3 -0.07 -0.70 1.99; O4 0.60 1.21 1.53; Mo(s) -1.08 0.20 -0.71; Mo(s) 0.97 -1.60 -0.65; Mo(s) 2.01 0.67 0.03; Mo(s) -0.02 2.67 0.06"}}, "notes": ["No barrier was sought between the gas and its adsorbed state."], "run_times": ["a search for a fragment's poses with the learned potential PET-MAD (70 atoms): 78 s on 16 vCPUs (AMD EPYC).", "a search for a step's saddles with the learned potential PET-MAD (70 atoms): 449 s on 16 vCPUs (AMD EPYC).", "rev-vdW-DF2 search for a saddle and its ends in our DFT code, with the learned potential PET-MAD choosing the steps (70 atoms): 657 s on 16 vCPUs (AMD EPYC).", "rev-vdW-DF2 relaxation of a slab in our DFT code (66 atoms): 29 s on 16 vCPUs (AMD EPYC).", "rev-vdW-DF2 single point on a slab in our DFT code, with a search for lower electronic states, 3 runs (66 to 70 atoms): 15 to 253 s each on 16 vCPUs (AMD EPYC).", "r²SCAN+rVV10 single point on a slab in our DFT code, with a search for lower electronic states, 2 runs (66 to 70 atoms): 109 to 159 s each on 16 vCPUs (AMD EPYC).", "optB88-vdW single point on a slab in our DFT code, with a search for lower electronic states, 2 runs (66 to 70 atoms): 31 to 153 s each on 16 vCPUs (AMD EPYC, Intel Xeon).", "RPBE single point on a slab in our DFT code, with a search for lower electronic states, 2 runs (66 to 70 atoms): 29 to 54 s each on 16 vCPUs (AMD EPYC).", "searches for saddles and their ends with a learned potential, and not DFT (70 atoms): 18 s on one shared H100.", "rev-vdW-DF2 force constants of an adsorbate by finite differences in our DFT code (70 atoms): 262 s on 16 vCPUs (AMD EPYC)."]}